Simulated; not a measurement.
{"formula": "HfZrO4", "space_group": "I4_1md", "property": "piezoelectric response", "method": {"name": "r²SCAN, from the Berry phases and stresses of strained cells, the Born charges and the vibrations at Γ, at 0 K", "program": "dft", "known_error": "In our tests of r²SCAN on three crystals like wurtzite, d₃₃ was 2 to 20% from the measured one, and a soft crystal's coefficients, or those whose electrons' and atoms' parts largely cancel, can be much further off."}, "notes": ["The coefficients are the independent ones of one domain, in Voigt's notation, with x along a and y in the plane of a and b. e is for a held strain, and d for a free crystal. Both change sign in the inverted crystal.", "The values leave out spin–orbit coupling.", "The remaining notes are on the crystal's structure and ground state.", "The gap in r²SCAN is typically 20 to 30% too narrow, by our tests."], "caution": "Some of these results are doubtful; see the notes after them.", "structure": {"cell": {"a": 6.863, "c": 6.478}, "sites": [["Hf", "4a", 0, 0, 0], ["Zr", "4a", 0, 0, 0.5], ["O", "8b", 0, 0.1942, 0.7518], ["O", "8b", 0, 0.195, 0.2479]], "relaxed_in": "r²SCAN", "starting_structure": "a calculated one from the Alexandria database"}, "values": {"largest_longitudinal_e_C_per_m2": 0.02, "largest_longitudinal_d_pC_per_N": 0.1, "largest_shear_d_pC_per_N": 0.1, "size_of_hydrostatic_d_pC_per_N": 0.1, "largest_longitudinal_g_mV_m_per_N": 0.2, "largest_thickness_coupling_k2_percent": 0.0, "largest_shear_thickness_coupling_k2_percent": 0.0, "largest_clamped_film_e31f_C_per_m2": 0.01, "largest_harvesting_figure_GPa": 0.0, "e_C_per_m2": {"e15": 0.01, "e31": 0.01, "e33": 0.01}, "d_pC_per_N": {"d15": 0.1, "d31": 0.0, "d33": 0.0}, "elastic_constants_GPa": {"C11": 443, "C12": 22.6, "C13": 153, "C33": 477, "C44": 104, "C66": 40.1}}, "ground_state": {"method": "r²SCAN", "program": "dft", "energy_above_hull_meV_per_atom": 52, "magnetic_order": "none"}, "notes_on_the_results": {"notes": ["The longitudinal e is largest in size along any direction 43° from c, at +0.02 C/m². Of that, 0.00 comes from the electrons with the atoms held, and +0.02 from the atoms' shifts.", "A plate's most nearly longitudinal thickness vibration has a coupling k² of under 0.1%, however the plate is cut. A shear thickness vibration's k² is under 0.1% in any cut.", "In a film that its substrate holds in the plane, the transverse coefficient e₃₁,f, which is the charge on its faces for a stretch in the plane, is up to 0.01 C/m² in size, with the film's normal along (x, y, z) = (0.64, 0.64, 0.43). The harvesting figure e₃₁,f²/ε is under 0.1 GPa.", "In size, the largest longitudinal d is 0.1 pC/N, along any direction 53° from c. The largest voltage coefficient g of a plate with electrodes on its faces, which is d over the free crystal's permittivity, both along its normal, is 0.2 mV m/N, along any direction 54° from c. The largest shear coefficient of any cut is 0.1 pC/N in size, with the field along any direction normal to c, and the shear in a plane that contains the field. The hydrostatic coefficient, which is the polarisation that an equal pressure on all sides gives, is 0.1 pC/N in size. For a field along the polar axis, in whichever sense gives the larger result, the least of the three principal strain coefficients is 0.0 pC/N. That is no further from zero than its error of 0.8 pC/N, so its sign isn't settled.", "No total e here reaches 0.1 C/m², and two programs' values can differ by 0.02 C/m², so e and the figures that follow from it are rough.", "The remaining notes are on the crystal's structure and ground state.", "Another structure of this formula, one from the Materials Project in space group I4_1md too but with its atoms arranged differently, lies 14 meV per atom below the crystal."]}, "run_times": {"this_property": ["r²SCAN DFPT Γ-point phonons, permittivity and Born charges with their ground state (12 atoms, 4×4×4 k-mesh, further k-points of its own for the field's response): 26 s on 16 vCPUs (AMD EPYC).", "r²SCAN single point with Berry-phase polarisation, 5 runs (12 atoms, 5×5×5 k-mesh): 12 to 20 s each on 4 vCPUs (AMD EPYC), summing to 81 s.", "Together these used 12 vCPU-minutes."]}}